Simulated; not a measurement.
{"formula": "Cs2KNiF6", "space_group": "I4/mmm", "property": "electronic permittivity and Born charges", "method": {"name": "HSE06 perturbation theory, with the ions held, on the structure from r²SCAN+U (U = 2.4 eV on Ni), in its magnetic order", "program": "dft", "known_error": "In our tests of HSE06 on 15 magnetic insulators, beside four in which it gave no value or didn't finish, the electronic permittivity was typically 6% from the measured one, and no crystal's mean error was much over 10%, except in two compounds of Eu, whose values were 20 and 51% too high."}, "notes": ["The indices and the reflectance, at normal incidence, hold well below the gap and above the vibrations, and the polarisability is by Clausius and Mossotti's relation. A single permittivity is a mean over directions, and the single index and the reflectance follow from the mean electronic permittivity. The principal indices are listed lowest first, and the birefringence is their spread.", "Tensors have x along a and y in the plane of a and b, and a Born tensor is that of the atom at its site's listed position, with a row for each direction of the field. An element's sites are numbered in the structure's order.", "The structure's stability wasn't tested in HSE06.", "The remaining notes are on the crystal's structure and ground state.", "In our tests on five chlorides and bromides, the gap in r²SCAN with a U was up to 1.5 eV too narrow. We have tested no fluoride, whose gap may be several eV too narrow.", "r²SCAN+U can choose the wrong magnetic order, or give one to a crystal that really has none.", "With a U, an order of the d orbitals can distort a crystal far more than it really does."], "caution": "Some of these results are doubtful; see the notes after them.", "structure": {"cell": {"a": 6.368, "c": 8.756}, "sites": [["Cs", "4d", 0, 0.5, 0.25], ["K", "2a", 0, 0, 0], ["Ni", "2b", 0, 0, 0.5], ["F", "4e", 0, 0, 0.2954], ["F", "8h", 0.2854, 0.2854, 0]], "relaxed_in": "r²SCAN+U (U = 2.4 eV on Ni)", "starting_structure": "a calculated one from the Materials Project"}, "values": {"electronic_permittivity": 2.36, "refractive_index": 1.54, "principal_refractive_indices": [1.531, 1.531, 1.551], "birefringence": 0.02, "reflectance_below_the_gap": 0.045, "electronic_polarisability_Å3_per_formula_unit": 13.2, "electronic_permittivity_tensor": [[2.34, 0, 0], [0, 2.34, 0], [0, 0, 2.4]], "born_charges_e": [{"site": "Cs", "mean": 1.34, "tensor": [[1.32, 0, 0], [0, 1.32, 0], [0, 0, 1.39]]}, {"site": "K", "mean": 1.35, "tensor": [[1.35, 0, 0], [0, 1.35, 0], [0, 0, 1.34]]}, {"site": "Ni", "mean": 2.46, "tensor": [[2.42, 0, 0], [0, 2.42, 0], [0, 0, 2.55]]}, {"site": "F1", "mean": -1.0, "tensor": [[-0.68, 0, 0], [0, -0.68, 0], [0, 0, -1.64]]}, {"site": "F2", "mean": -1.12, "tensor": [[-1.26, -0.31, 0], [-0.31, -1.26, 0], [0, 0, -0.84]]}]}, "ground_state": {"method": "r²SCAN+U", "program": "dft", "energy_above_hull_meV_per_atom": 0, "magnetic_order": "ferromagnetic", "kind_of_order_is_decided_in_this_method": false}, "notes_on_the_results": {"notes": ["Where the gap without exact exchange is narrow or closed, as it is here, HSE06's electronic permittivity can be far off.", "The remaining notes are on the crystal's structure and ground state.", "The crystal's relaxation began in space group Fm-3m with 10 atoms in the primitive cell, and didn't keep that symmetry.", "The magnetic order is undecided, since the lowest states are too close to rank with confidence."]}, "run_times": {"this_property": ["HSE06 single point (10 atoms, 75 k-points, spin-polarised): 88 s on 16 vCPUs (Intel Xeon).", "HSE06 DFPT permittivity and Born charges with their ground state (10 atoms, 75 k-points, further k-points of its own for the field's response, spin-polarised): 4.7 min on 32 vCPUs (AMD EPYC).", "Together these used 2.9 vCPU-hours."]}}